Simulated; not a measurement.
{"formula": "Na3As", "space_group": "P6_3cm", "property": "electric field gradients and quadrupole couplings", "method": {"name": "r²SCAN", "program": "dft", "known_error": "In our tests on 74 crystals, 83 quadrupole couplings of various elements lay typically 10% from the measured ones, and within 25% four times in five, though small ones can be far off."}, "notes": ["The gradients are for atoms at rest. Vzz is the tensor's principal value of largest size. A coupling is the size of eQVzz/h, for the isotope's tabulated quadrupole moment Q (Stone, IAEA, INDC(NDS)-0833, 2021). A site's number counts its element's sites in the structure's order."], "caution": "Some of these results are doubtful; see the notes after them.", "structure": {"cell": {"a": 8.738, "c": 8.962}, "sites": [["Na", "2a", 0, 0, 0], ["Na", "4b", "1/3", "2/3", 0.0531], ["Na", "6c", 0.3074, 0, 0.2036], ["Na", "6c", 0.3563, 0, 0.866], ["As", "6c", 0.3315, 0, 0.5348]], "relaxed_in": "r²SCAN", "starting_structure": "a calculated one from the Materials Project"}, "values": {"sites": {"Na1": {"Vzz_1e21_V_per_m2": 2.15, "asymmetry": 0.0, "isotope": "23Na", "quadrupole_coupling_size_MHz": 5.4, "highest_NQR_line_MHz": 2.7}, "Na2": {"Vzz_1e21_V_per_m2": 2.13, "asymmetry": 0.0, "isotope": "23Na", "quadrupole_coupling_size_MHz": 5.35, "highest_NQR_line_MHz": 2.68}, "Na3": {"Vzz_1e21_V_per_m2": -0.84, "asymmetry": 1.0, "isotope": "23Na", "quadrupole_coupling_size_MHz": 2.11, "highest_NQR_line_MHz": 1.22}, "Na4": {"Vzz_1e21_V_per_m2": -0.89, "asymmetry": 0.5, "isotope": "23Na", "quadrupole_coupling_size_MHz": 2.23, "highest_NQR_line_MHz": 1.16}, "As": {"Vzz_1e21_V_per_m2": 2.09, "asymmetry": 0.16, "Vzz_axis": "towards a neighbouring Na", "isotope": "75As", "quadrupole_coupling_size_MHz": 15.7, "highest_NQR_line_MHz": 7.9}}}, "ground_state": {"method": "r²SCAN", "program": "dft", "energy_above_hull_meV_per_atom": 0, "magnetic_order": "none"}, "notes_on_the_results": {"notes": ["By Löwdin's projections, As's p orbital along the axis of Vzz holds 1.58 electrons, and the two across it 1.61 each on average. These counts move charge from anions to cations, so they compare only between sites with like neighbours, and to about 0.03 electron. In our tests an imbalance of under 0.2 electron followed the gradient poorly.", "Where the asymmetry is near 1, Vzz's sign and axis say little.", "The remaining notes are on the crystal's structure and ground state.", "At its size, the gap in r²SCAN is typically 20 to 40% too narrow, by our tests, and can be under half the real one."]}, "run_times": {"this_property": ["r²SCAN single point with electric field gradients (24 atoms, 5×5×5 k-mesh): 15 s on 16 vCPUs (AMD EPYC).", "r²SCAN single point (24 atoms, 5×5×5 k-mesh): 21 s on 16 vCPUs (AMD EPYC).", "Together these used 9.6 vCPU-minutes."]}}